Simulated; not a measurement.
{"film": "amorphous In–Ga oxide (In:Ga = 1:2)", "defect": "an oxygen vacancy", "method": "Plane-wave PAW DFT in VASP 6.6.1, with the potentials In_d, Ga_d_GW, Zn, O and H, at 450 eV, in a periodic amorphous cell of about 72 metal atoms, made self-consistent at the one k-point (¼, ¼, ¼). Each run begins with a rough one in PBEsol, which in a charged cell gives a BRMIX warning, as it starts from neutral atoms. Every run is a single point at a structure that r²SCAN relaxed in our DFT code, in a cell that a learned potential had quenched. A defect's structure is a minimum from a search about one site. It needn't be the lowest there, nor its charge the stable one. The cell has one defect for about 100 O, and a uniform background cancels any charge. Its O are matched to the perfect film's by the least movement, which also names any vacant site, and a distance from the defect is from the nearest of that site and its H. r²SCAN and LAK are meta-GGAs, and HSE06 is a screened hybrid. A quadrupole coupling, as NMR sees it, is C_Q = eQV_zz/h, where V_zz is the largest principal value in size of the electric field gradient at the nucleus, with the atoms at rest and no spin. η is that tensor's asymmetry, from 0 to 1, and near 1 the sign of C_Q means little. Q is 2.85783 for ²H, −25.58 for ¹⁷O, 772 for ¹¹⁵In, 107 for ⁷¹Ga and 122 for ⁶⁷Zn, in mb (Pyykkö, Mol. Phys. 116, 1328, 2018), the last good to 8%. The cores are frozen, so their polarisation is left out. The atoms described are any H, any hydroxyl's O, the nearest metal to any H on metal and, where electrons are trapped, the nearby metal or pair of metals whose spheres gain most s electrons in r²SCAN. Beside an H, those must also match the metals that hold the electrons in our DFT code. If that leaves no O or no metal, the most changed one is added, which is that within 4 Å whose 1s level the defect moves most, up or down. In, Ga and Zn count as bonded to O within 2.65, 2.35 and 2.5 Å, and to H within 2.45, 2.2 and 2.25, and H to O within 1.3.", "film's_making": "The film is modelled by 8 cubic, periodic and stoichiometric cells of 180 atoms, with no surface and no hydrogen of their own. A learned potential cooled each from a melt, at 10 K/ps from 1,900 to 700 K, at no pressure. r²SCAN relaxed the cells to zero pressure, though a cube keeps a shear stress of about 1 GPa, and aged them: it put a vacancy (neutral, and +2) or a proton at each O, or a hydride beside each metal atom, relaxed, undid that and relaxed again, and kept any form that was over 0.04 eV lower with no O–O or metal–metal bond. A wider search can still find lower ones. A sputtered or ALD film isn't made so, and its structure may differ.", "known_errors": "Against PySCF's r²SCAN with all electrons in 11 small molecules, the gradients at In, Ga and Zn were on average 10 to 12% too small with the usual potentials, and 2 to 4% with semicore ones, which free the next s and p shells. With either they were about 4% too small at O, and 3% too large at H. In four cells of amorphous InGaZnO₄, semicore potentials raised In's by 10%, Ga's by 9% and Zn's by 4%. No value here is corrected for that. In five defects' cells with the usual potentials, a cutoff of 600 eV or four k-points moved an element's in r²SCAN by under 1% on average. No larger cell was tried, and no second code has repeated a film.", "lab_check": "Against seven measured couplings of Zn, Ga and O in crystalline oxides and hydroxides, r²SCAN's median miss was 20%, which misses our bar of 15%, LAK's 20% and HSE06's 18%. r²SCAN's were 20 to 26% too small at three Ga, 43% at the one Zn, and up to 17% too large at three O. With semicore potentials, which we tried afterwards, its median miss was 18%. We found none at In or H, or in a film.", "series": "Quadrupole couplings: oxygen vacancies in amorphous In–Ga oxide (In:Ga = 1:2)", "cell": {"name": "cell 4, site 93", "atoms_with_no_defect": "In24 Ga48 O108", "side_Å": 13.1, "film's_density_g/cm³": 5.82}, "charge": "0", "metals_about_the_vacant_site_in_the_perfect_film": "InGa2", "atoms_within_4_Å_of_the_defect_or_described_below,_by_their_numbers_in_this_cell,_xyz_in_Å": "the vacant site: 0.00 0.00 0.00; In 6: -1.52 0.61 -0.35; Ga 43: 1.05 1.12 -0.89; Ga 56: 1.52 -1.72 1.58; O 169: -2.44 -1.25 -0.67; O 155: 2.34 -0.07 -1.63; O 78: 0.08 0.41 2.94; O 161: 2.53 -0.24 1.60; O 76: -0.16 -2.33 2.00; O 106: 0.50 2.78 1.27; O 110: -2.24 1.53 1.51; Ga 54: -0.68 1.96 2.35; O 141: 0.11 -1.97 -2.56; O 89: 2.53 2.04 -0.14; O 134: 0.63 2.00 -2.49; In 7: -1.73 -2.76 0.67; O 171: 1.75 -2.96 0.21; O 75: -2.64 -1.40 1.99; Ga 67: 1.78 -1.23 -2.92; Ga 35: 0.93 -3.29 -1.44; O 117: -3.00 1.92 -1.08; In 1: 2.58 2.05 1.94", "about_this_form": ["The perfect film here is a lower form of the cell, to which the search for this defect led.", "The film doesn't go back once this defect is undone, so its changes include a lasting rearrangement."], "nuclei": [{"nucleus": "¹⁷O of atom 78", "is": "the most changed O within 4 Å", "neighbours_(and_how_many_O_each_metal_has)": "Ga at 1.82 Å (4 O), In at 2.21 Å (7 O), In at 2.22 Å (5 O)", "from_the_defect_Å": 2.97, "in_the_perfect_film": "Ga at 1.84 Å (4 O), Ga at 2.17 Å (5 O), In at 2.19 Å (7 O), In at 2.34 Å (5 O)", "moved_from_there_Å": 0.15, "in_the_perfect_film_in_r²SCAN": {"C_Q_MHz": -2.65, "η": 0.36}, "C_Q_MHz": {"r²SCAN": 2.8, "LAK": 2.69, "HSE06": 2.87}, "η": {"r²SCAN": 0.43, "LAK": 0.44, "HSE06": 0.42}}, {"nucleus": "¹¹⁵In of atom 6", "is": "a metal with a share of the trapped electrons", "neighbours": "O at 2.10, 2.10 and 2.19 Å; nearest metal Ga at 2.67 Å", "from_the_defect_Å": 1.67, "in_the_perfect_film": "O at 2.05, 2.10, 2.11, 2.12 and 2.22 Å; nearest metal Ga at 3.18 Å", "moved_from_there_Å": 0.8, "s_electrons_gained_in_r²SCAN": 0.15, "in_the_perfect_film_in_r²SCAN": {"C_Q_MHz": -248, "η": 0.65}, "C_Q_MHz": {"r²SCAN": -336, "LAK": -346, "HSE06": -357}, "η": {"r²SCAN": 0.86, "LAK": 0.82, "HSE06": 0.85}}, {"nucleus": "⁷¹Ga of atom 43", "is": "a metal with a share of the trapped electrons", "neighbours": "O at 1.87, 1.89 and 1.91 Å; nearest metal In at 2.67 Å", "from_the_defect_Å": 1.78, "in_the_perfect_film": "O at 1.84, 1.86, 1.88 and 1.91 Å; nearest metal In at 3.06 Å", "moved_from_there_Å": 0.18, "s_electrons_gained_in_r²SCAN": 0.08, "in_the_perfect_film_in_r²SCAN": {"C_Q_MHz": 16.0, "η": 0.57}, "C_Q_MHz": {"r²SCAN": -16.3, "LAK": -17.6, "HSE06": -16.9}, "η": {"r²SCAN": 0.82, "LAK": 0.79, "HSE06": 0.8}}], "other_atoms_within_4_Å": {"columns": "the atom (and its neighbours), its distance from the defect in Å, C_Q in MHz in the perfect film in r²SCAN, the same here in r²SCAN, LAK and HSE06, and η here in r²SCAN", "rows": ["Ga 56 (4 O, was 5 O) 2.79 -20.7 -32.1 -32.2 -33.4 0.61", "O 169 (In2Ga) 2.82 5.82 6.31 5.91 6.55 0.42", "O 155 (InGa2) 2.85 4.98 5.24 4.89 5.45 0.29", "O 161 (InGa2) 3.01 5.31 5.74 5.40 5.94 0.68", "O 76 (In2Ga2) 3.08 4.11 5.16 4.97 5.26 0.31", "O 106 (InGa2) 3.10 3.39 4.27 4.14 4.39 0.64", "O 110 (InGa2) 3.11 4.26 4.98 4.69 5.17 0.56", "Ga 54 (4 O) 3.14 10.8 13.3 13.4 13.8 0.54", "O 141 (InGa2) 3.24 5.89 5.14 4.85 5.30 0.36", "O 89 (In2Ga2) 3.25 -2.75 -2.81 -2.75 -2.85 0.65", "O 134 (InGa2) 3.25 5.58 5.76 5.35 6.03 0.36", "In 7 (5 O, was 6 O) 3.32 142 163 162 169 0.38", "O 171 (Ga3) 3.44 6.07 6.05 5.71 6.19 0.17", "O 75 (In3, was In4) 3.59 -2.09 4.51 4.11 4.78 0.74", "Ga 67 (4 O) 3.63 18.3 18.3 18.3 18.8 0.29", "Ga 35 (5 O) 3.71 21.5 24.9 24.9 25.7 0.04", "O 117 (In2Ga) 3.72 5.80 5.86 5.39 6.14 0.28", "In 1 (6 O) 3.82 -309 -301 -300 -314 0.58"]}, "run_times": ["r²SCAN ground state, with core levels and field gradients, in VASP, 2 runs (179 to 180 atoms): 654 to 759 s each on 16 vCPUs (AMD EPYC).", "LAK ground state, with core levels and field gradients, in VASP (179 atoms): 1,138 s on 16 vCPUs (AMD EPYC).", "HSE06 ground state, with core levels and field gradients, in VASP (179 atoms): 3,321 s on 16 vCPUs (Intel Xeon)."]}